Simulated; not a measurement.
{"formula": "MnS", "space_group": "Fm-3m", "property": "a magnetic insulator's quasiparticle gap, and each spin's band edges", "method": {"name": "spin-polarised G₀W₀, starting from the crystal as relaxed in r²SCAN", "program": "VASP 6.6.1", "settings": {"start": "r²SCAN+U"}, "as_run": ["The shifts are those of like states in self-consistent r²SCAN+U, at the edges' k-points and others near them in energy. That run has a U of 4 eV, starts from the collinear filling of the d orbitals, and tries no other."], "by_quantity": ["band gap, least direct gap: G₀W₀ from r²SCAN+U", "band gap: G₀W₀ from r²SCAN+U with spin–orbit coupling"], "spin_orbit_shift_from": {"band gap": "r²SCAN+U"}, "in_general": "One step of many-body perturbation theory corrects each spin's band edges, in the ground state's magnetic order. Multiplets and phonons are left out, as is spin–orbit coupling unless named. Against 15 magnets' measured, mostly optical gaps, G₀W₀ from r²SCAN missed by 0.35 eV on average. From HSE06 it was near for Mn²⁺, and otherwise 0.8–1.8 eV too wide. In one more, nearly gapless in r²SCAN, both were far too narrow. VASP calculates every self-energy. Our own scripts extrapolate its results in mesh and basis, carry the basis's effect from state to state by a fit, interpolate between k-points, and add spin–orbit shifts from r²SCAN+U, or else PBEsol+U.", "caveats": ["In tests on several magnets, a second GW code with other pseudopotentials gave gaps up to 0.6 eV wider or narrower, which the stated numerical error doesn't cover."]}, "caution": "Some of these results are doubtful; see the notes after them.", "structure": {"cell": {"a": 5.169}, "sites": [["Mn", "4a", 0, 0, 0], ["S", "4b", 0.5, 0.5, 0.5]], "relaxed_in": "r²SCAN", "starting_structure": "a measured one from the Crystallography Open Database"}, "values": {"band_gap_by_G₀W₀_from_r²SCAN+U_in_eV": 3.57, "least_direct_gap_within_one_spin_by_G₀W₀_from_r²SCAN+U_in_eV": 3.98, "splitting_of_the_conduction_edge_between_the_spins_by_G₀W₀_from_r²SCAN+U_in_eV": 0, "splitting_of_the_valence_edge_between_the_spins_by_G₀W₀_from_r²SCAN+U_in_eV": 0, "edges_in_opposite_spins_by_G₀W₀_from_r²SCAN+U": false, "band_gap_of_the_r²SCAN+U_run_from_which_G₀W₀_starts_in_eV": 2.81, "margin_from_the_conduction_edge_up_to_the_lowest_empty_d_level_by_G₀W₀_from_r²SCAN+U_in_eV": 0, "band_gap_by_G₀W₀_from_r²SCAN+U_with_spin–orbit_coupling_in_eV": 3.56, "splitting_of_the_conduction_edge_between_the_spins_by_G₀W₀_from_r²SCAN+U_with_spin–orbit_coupling_in_eV": 0, "margin_from_the_conduction_edge_up_to_the_lowest_empty_d_level_by_G₀W₀_from_r²SCAN+U_with_spin–orbit_coupling_in_eV": 0}, "notes_on_the_results": {"notes": ["G₀W₀ from r²SCAN+U, by VASP, on its structure and magnetic order from r²SCAN, with the screening's full dependence on frequency and without spin–orbit coupling or phonons. The start has a U of 3.5 eV on Mn, on which the result depends. G₀W₀'s self-energy takes that term's place.", "Band gap by G₀W₀: 3.57 eV, indirect. The least direct gap is 3.98 eV. That is in the zone of the magnetic cell, which is twice as large as the crystal's primitive cell and folds its bands.", "By their charge within the atoms' spheres, the states at the top are 48% S p and 20% Mn d, and those at the bottom 31% Mn d. At the bottom, most of the charge lies between the spheres. In these runs r²SCAN+U's own gap is 2.81 eV. The electrons' permittivity ε∞, in the RPA on r²SCAN+U's orbitals, is 6.8 on the finest mesh, and 6.0 on the one before. The quasiparticles' weights Z are 0.78 at the top and 0.78 at the bottom.", "Convergence: meshes of 16 and 32 k-points, with the screening and the empty bands cut off at 100 eV, put the two edge states 3.49 eV apart. Extrapolating the mesh changes that by −0.01 eV, and extrapolating the basis by +0.08 eV. These steps are numerical, and only their sum is G₀W₀'s gap. The basis's effect was found on a coarse mesh, with cutoffs of up to 400 eV, and carried to these states by a fit on their orbitals. The gap's numerical error is about ±0.06 eV, mostly from the basis.", "With spin–orbit coupling and the spins along c, the gap is 3.56 eV. The shifts are those of like states in self-consistent r²SCAN+U, at the edges' k-points and others near them in energy. That run has a U of 4 eV, starts from the collinear filling of the d orbitals, and tries no other."], "on_the_method": {"caveats": ["Its least direct gap is in the zone of its magnetic cell, which is larger than the crystal's primitive cell and folds its bands, so an indirect gap can appear direct.", "The gap's numerical error is about ±0.06 eV, mostly from the basis."], "uncertainty_of_the_calculation": {"band gap": "0.06 eV"}}}, "run_times": {"this_calculation": ["VASP, G₀W₀@r²SCAN+U quasiparticle energies with ground states in r²SCAN and r²SCAN+U, 5 runs (4 atoms, spin-polarised): from 78 s (4 k-points, 176 bands, 100 eV screening cutoff) to 5.8 min (4 k-points, 1,280 bands, 400 eV screening cutoff) on 16 vCPUs, summing to 13 min.", "VASP, r²SCAN+U band energies with and without spin–orbit coupling, including ground states in r²SCAN and r²SCAN+U (4 atoms, 4 k-points, spin-polarised): 3.5 min on 16 vCPUs (Intel Xeon).", "Together these used 4.4 vCPU-hours."]}}